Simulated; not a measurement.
{"formula": "La2Au4SnGe3", "space_group": "P-4m2", "property": "Mössbauer parameters", "of": {"nucleus": "119Sn"}, "method": {"name": "r²SCAN", "program": "dft", "known_error": "In our tests its isomer shifts missed 27 measured ones by 0.12 mm/s on average, and its splittings were typically a quarter off, and too large for tin(II)."}, "notes": ["The parameters are for atoms at rest. Velocities are for the γ ray of 23.87 keV. The splitting has the sign of eQVzz, for the excited level's tabulated quadrupole moment Q of −132 mb (Stone, IAEA, INDC(NDS)-0833, 2021).", "The isomer shift is against CaSnO₃ or SnO₂, from the density at the nucleus by a straight line that is fitted to the measured shifts of 27 sites. How well it ranks similar crystals hasn't been tested.", "Spin–orbit coupling is left out, which can move the gradients at and beside Au and Sn. In our tests it moved some heavy elements' by next to nothing, and Bi's in Bi₂Se₃ by over half."], "structure": {"cell": {"a": 4.463, "c": 10.995}, "sites": [["La", "2g", 0, 0.5, 0.2327], ["Au", "1a", 0, 0, 0], ["Au", "1b", 0.5, 0.5, 0], ["Au", "2g", 0, 0.5, 0.6448], ["Sn", "1c", 0.5, 0.5, 0.5], ["Ge", "1d", 0, 0, 0.5], ["Ge", "2g", 0, 0.5, 0.8719]], "relaxed_in": "r²SCAN", "starting_structure": "a calculated one from the Alexandria database"}, "values": {"sites": {"Sn": {"isomer_shift_mm_per_s": 2.02, "quadrupole_splitting_mm_per_s": 1.13, "Vzz_1e21_V_per_m2": -13.6, "asymmetry": 0, "Vzz_axis": "along c"}}}, "ground_state": {"method": "r²SCAN", "program": "dft", "energy_above_hull_meV_per_atom": 7, "magnetic_order": "none"}, "notes_on_the_results": {"notes": ["By Löwdin's projections, Sn's valence shell holds 1.51 s and 2.83 p electrons, of which the p orbital along the axis of Vzz holds 1.11 electrons, and the two across it 0.86 each on average. These counts move charge from anions to cations, so they compare only between sites with like neighbours, and to about 0.03 electron. In our tests such counts followed large changes of a gradient, but not always those of about 10%. In a few test crystals an s electron was worth about +3.6 mm/s of shift, and a p electron −0.4."]}, "run_times": {"this_property": ["r²SCAN single point with electric field gradients (10 atoms, 1,800 k-points): 32 s on 16 vCPUs (AMD EPYC).", "r²SCAN single point with electric field gradients (10 atoms, 784 k-points): 57 s on 4 vCPUs (AMD EPYC).", "r²SCAN single point (10 atoms, 384 k-points): 43 s on 4 vCPUs (AMD EPYC).", "Together these used 15 vCPU-minutes."]}}